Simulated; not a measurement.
{"formula": "La3Ti2O7", "space_group": "I4/mmm", "property": "electron–phonon coupling and superconductivity", "method": {"name": "An attempt at harmonic phonons and their coupling to the electrons by linear response in r²SCAN, without spin–orbit coupling", "program": "dft", "known_error": "In our tests, several metals that have been made had an imaginary phonon in PBEsol, and of the 48 that didn't, three had one in r²SCAN."}, "notes": ["The run wasn't on the structure given, but on the one to which it relaxes again in r²SCAN without moments.", "The remaining notes are on the crystal's structure and ground state.", "Without a U, r²SCAN can turn an insulating oxide or halide with moments into a metal.", "r²SCAN can give a metal moments that are too large, or that the real one lacks, and can choose the wrong order."], "values": {"electron_phonon_coupling_lambda": null, "superconducting_temperature_K": null}, "structure": {"cell": {"a": 3.924, "c": 20.527}, "sites": [["La", "2a", 0, 0, 0], ["La", "4e", 0, 0, 0.1846], ["Ti", "4e", 0, 0, 0.4032], ["O", "2b", 0, 0, 0.5], ["O", "4e", 0, 0, 0.2984], ["O", "8g", 0, 0.5, 0.0973]], "relaxed_in": "r²SCAN", "starting_structure": "a calculated one from the Alexandria database"}, "ground_state": {"method": "r²SCAN", "program": "dft", "energy_above_hull_meV_per_atom": 73, "magnetic_order": "antiferromagnetic"}, "notes_on_the_results": {"notes": ["No value is given. The ground state has moments, which a run in PBEsol didn't keep, and this calculation is of the crystal without them.", "Its phonons are real at the calculated wavevectors but come out imaginary between them, as they do in a crystal that is nearly unstable, or on a mesh that is too coarse. One such is 10.4i meV, which may be a real instability or the interpolation's fault. There were 2 runs, in which the phonons' mesh, the k-points and the Fermi surface's mesh stood for supercells of the following widths. At 12, 35 and 94 Å, some phonons came out imaginary between the calculated wavevectors. At 17, 34 and 103 Å, the same happened. No larger mesh was tried, by our limits on a calculation's memory and time."]}, "run_times": {"this_property": ["r²SCAN single point, 2 runs (12 atoms): 15 s (64 k-points) and 45 s (675 k-points) on 4 vCPUs (Intel Xeon).", "r²SCAN relaxation (12 atoms, 256 k-points, 5 steps): 11 s on 16 vCPUs (Intel Xeon).", "r²SCAN DFPT electron–phonon coupling with its ground state, Boltzmann resistivity and Eliashberg equations, completed despite an imaginary phonon, 2 runs (12 atoms): 50 min (243 k-points, 9-point q-mesh, 4,608-point fine k- and q-mesh) and 59 min (200 k-points, 25-point q-mesh, 5,400-point fine k- and q-mesh) on 60 vCPUs (Intel Xeon).", "Together these used 109 vCPU-hours."]}}